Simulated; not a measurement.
{"series": "Core levels of the products of the adsorption of the hydrogen halides on GaN(10-10), with one NH₂ on each top Ga and one H on each top N", "what_changes": "the halogen", "about": "These values are gathered from the members' own records, and the series may have further members that aren't given here. A pair of members is compared in the methods that have both. The methods disagree on it if two put it in opposite orders, each by more than any stated margin, and it's otherwise too close to tell if one is within that margin. Signs are counted likewise. A percentage is null where the mean size is within the margin. Agreement between methods doesn't show that they're right.", "quantities": [{"quantity": "shift of the named atom's line from the free molecule's, in eV", "methods_and_checks": ["Plane-wave PAW DFT in VASP 6.6.1, as the difference of total energies with and without a core hole, corrected on a surface for the hole's periodic images. Each functional takes the same structure, which r²SCAN+rVV10 in our DFT code relaxed, mostly from a learned potential's proposal. Each element's binding energies are tied to one measured line, so the functionals' agreement on their size shows little, and it's their changes between members that test them. The runs have a frozen core, and on our test molecules r²SCAN's 2p shifts of Al, Si, P and S were on average 6 to 7% larger than all-electron PySCF's, by up to 0.6 eV, and some metals' were off by as large a share or more. A small shift whose initial- and final-state parts nearly cancel can be off by a larger one. A member with unlike atoms of an element gives the sort that its note names. Unless the quantity names an element, that atom can be of another element from one member to the next, as the one that binds comes first. Outside metals each face has its own zero, its vacuum level, so a change of binding energy between faces includes that of their potentials, and spectra wouldn't show it as it stands. Members can differ in their site and coverage, and their own records have the known errors."], "members": [{"member": "HF", "note": "1s of F (which has no bond to the surface); counted from free HF's F bonded to H; its sort is unchecked against measurements", "r²SCAN": -7.52, "HSE06": -7.62, "PBEsol": -7.41}, {"member": "HCl", "note": "2p3/2 of Cl (which has no bond to the surface); counted from free HCl's Cl bonded to H; its sort is unchecked against measurements", "r²SCAN": -6.03, "HSE06": -6.05, "PBEsol": -5.91}, {"member": "HBr", "note": "3d5/2 of Br (which has no bond to the surface); counted from free HBr's Br bonded to H; its sort is unchecked against measurements", "r²SCAN": -5.54, "HSE06": -5.54, "PBEsol": -5.41}], "agreement": {"margin": 0.1, "all methods": {"on_each_member's_sign": {"agree": 3, "disagree": 0}, "on_each_pair's_order": {"agree": 3, "disagree": 0}}, "HSE06 against r²SCAN": {"on_each_member's_sign": {"agree": 3, "disagree": 0}, "on_each_pair's_order": {"agree": 3, "disagree": 0}, "mean_difference": -0.04, "mean_absolute_difference_as_percent_of_the_mean_size": 0.6, "mean_absolute_difference_in_changes_between_members_as_percent_of_their_mean_size": 5.1}, "PBEsol against r²SCAN": {"on_each_member's_sign": {"agree": 3, "disagree": 0}, "on_each_pair's_order": {"agree": 3, "disagree": 0}, "mean_difference": 0.12, "mean_absolute_difference_as_percent_of_the_mean_size": 1.9, "mean_absolute_difference_in_changes_between_members_as_percent_of_their_mean_size": 1.0}}}, {"quantity": "shift from the substrate's own line, of a surface atom that the species has changed, in eV", "methods_and_checks": ["Plane-wave PAW DFT in VASP 6.6.1, as the difference of total energies with and without a core hole, corrected on a surface for the hole's periodic images. Each functional takes the same structure, which r²SCAN+rVV10 in our DFT code relaxed, mostly from a learned potential's proposal. Each element's binding energies are tied to one measured line, so the functionals' agreement on their size shows little, and it's their changes between members that test them. The runs have a frozen core, and on our test molecules r²SCAN's 2p shifts of Al, Si, P and S were on average 6 to 7% larger than all-electron PySCF's, by up to 0.6 eV, and some metals' were off by as large a share or more. A small shift whose initial- and final-state parts nearly cancel can be off by a larger one. A member with unlike atoms of an element gives the sort that its note names. Unless the quantity names an element, that atom can be of another element from one member to the next, as the one that binds comes first. Outside metals each face has its own zero, its vacuum level, so a change of binding energy between faces includes that of their potentials, and spectra wouldn't show it as it stands. Members can differ in their site and coverage, and their own records have the known errors."], "members": [{"member": "HF", "note": "1s of surface N bonded to 3 H and Ga; its sort is unchecked against measurements", "r²SCAN": 2.8, "HSE06": 2.77, "PBEsol": 2.54}, {"member": "HCl", "note": "1s of surface N bonded to 3 H and Ga; its sort is unchecked against measurements", "r²SCAN": 3.06, "HSE06": 3.05, "PBEsol": 2.79}, {"member": "HBr", "note": "1s of surface N bonded to 3 H and Ga; its sort is unchecked against measurements", "r²SCAN": 3.04, "HSE06": 3.03, "PBEsol": 2.77}], "agreement": {"margin": 0.1, "all methods": {"on_each_member's_sign": {"agree": 3, "disagree": 0}, "on_each_pair's_order": {"agree": 2, "disagree": 0, "too_close_to_tell": 1}}, "HSE06 against r²SCAN": {"on_each_member's_sign": {"agree": 3, "disagree": 0}, "on_each_pair's_order": {"agree": 2, "disagree": 0, "too_close_to_tell": 1}, "mean_difference": -0.0167, "mean_absolute_difference_as_percent_of_the_mean_size": 0.6, "mean_absolute_difference_in_changes_between_members_as_percent_of_their_mean_size": 7.7}, "PBEsol against r²SCAN": {"on_each_member's_sign": {"agree": 3, "disagree": 0}, "on_each_pair's_order": {"agree": 2, "disagree": 0, "too_close_to_tell": 1}, "mean_difference": -0.267, "mean_absolute_difference_as_percent_of_the_mean_size": 9.0, "mean_absolute_difference_in_changes_between_members_as_percent_of_their_mean_size": 3.8}}}]}